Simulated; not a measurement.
{"material": "amorphous Tm₀.₇Al₀.₃O₁.₂₉N₀.₁₄ on GaN", "family": "amorphous insulators on GaN and silicon carbide", "design": {"channel": "GaN", "host": "Tm", "guest": "Al", "share": 0.3, "nitrogen": 0.1}, "what": "one periodic stack of amorphous Tm₀.₇Al₀.₃O₁.₂₉N₀.₁₄ and GaN(0001), with two interfaces", "formula": "Al14Ga120Tm32H18N128O66", "method": "Quenched from the melt with the learned potential PET-MAD, and partly relaxed in r²SCAN (our DFT code) with the channel's inner planes held. The barriers use this stack's line-up, HSE06 edges for the channel, and dielectric-dependent PBE0 edges for the vibrating glass. The channel is two mirrored halves, whose backs are capped with hydrogen and face each other across a gap.", "check_against_measurements": {"summary": "Barriers for holes were compared with 18 photoemission values from three groups, mostly of simple oxides on GaN. A change of insulator within one group's values was 0.63 eV off, against 1.03 eV for predicting no change, but among the metal oxides alone it was hardly better than predicting no change. Barriers for electrons failed the same check (1.6 eV off, no better than no change), and oxynitrides, the interface's own dipole and the other properties are unchecked.", "properties": {"barrier for holes": {"bar": "missed, with an error in a change of 0.63 eV, where 0.5 was allowed and predicting no change gives 1.03", "least_change_taken_as_resolved": "0.65 eV"}}, "failed": {"barrier for electrons": "an error in a change of 1.63 eV, against a bar of 0.50 and 1.60 for predicting no change"}}, "known_limit": "Against 12 measured cases on GaN and SiC, ten of this method's conduction edges were within about 0.8 eV, as often high as low. MgO's was about 3 eV too low, and that of an oxide of Al and Ti 1.5 eV too high. So a change in the barrier for electrons between insulators was no better than predicting none. Where our DFT code holds a lanthanide's 4f shell in the core, it uses pslibrary's PAW files with an added f projector. That projector was set by agreement with VASP, so a repeat in VASP isn't wholly independent.", "caveats": ["The learned potential treated Tm as Lu. DFT has Tm with its 4f shell in the core, so the edges leave out any 4f levels.", "By our own rule, a cell is partly crystallised if its cations' strongest Bragg peak is over half a perfect crystal's. Glassy ones have 0.15 to 0.4 of it, and some lie between.", "The hybrid's gaps of these glasses can miss those of real films by about 2 eV either way. Silica's is 9.9 eV against a measured 8.9 (Afanas'ev and Stesmans, 2000), and MgO's barriers on GaN are 2.3 eV for holes and 0.1 for electrons, against a measured 1.2 and 2.8 (Supardan and colleagues, 2019)."], "quench_ps": 13.8, "partly_crystallised": false, "strongest_bragg_peak_of_the_cations": 0.245, "barriers_ev": {"electrons": 1.546, "holes": 0.396}, "r2scan_gap_at_one_k_point_ev": 1.196, "largest_force_left_ev_angstrom": 0.14, "structure_from_learned_potential": {"lattice_angstrom": [[9.567, 5.524, 0.0], [-9.567, 5.524, 0.0], [0.0, 0.0, 46.323]], "sites_fractional": [["Ga", 0.0018, 0.5049, 0.6066], ["Ga", 0.1693, 0.8354, 0.6056], ["Ga", 0.007, 0.0048, 0.6056], ["Ga", 0.1692, 0.3387, 0.607], ["Ga", 0.3341, 0.6736, 0.6074], ["Ga", 0.3357, 0.1699, 0.6059], ["Ga", 0.5033, 0.5052, 0.606], ["Ga", 0.6721, 0.8403, 0.6064], ["Ga", 0.5029, 0.0039, 0.6071], ["Ga", 0.6664, 0.3326, 0.6018], ["Ga", 0.8369, 0.6742, 0.6002], ["Ga", 0.8386, 0.1729, 0.6061], ["N", 0.1685, 0.6697, 0.5921], ["N", 0.3367, 0.0031, 0.5924], ["N", 0.171, 0.1736, 0.5922], ["N", 0.336, 0.5067, 0.5933], ["N", 0.5029, 0.8369, 0.5932], ["N", 0.4998, 0.3367, 0.5917], ["N", 0.6657, 0.6722, 0.5911], ["N", 0.8392, 0.0056, 0.5927], ["N", 0.6697, 0.1664, 0.5915], ["N", 0.8347, 0.5017, 0.5904], ["N", 0.0074, 0.8407, 0.5906], ["N", 0.0031, 0.3389, 0.5923], ["Ga", 0.167, 0.6668, 0.5498], ["Ga", 0.3341, 0.0004, 0.5499], ["Ga", 0.1674, 0.1681, 0.5499], ["Ga", 0.3333, 0.5011, 0.5504], ["Ga", 0.5001, 0.8335, 0.5504], ["Ga", 0.4992, 0.3338, 0.5493], ["Ga", 0.6652, 0.6672, 0.5491], ["Ga", 0.8341, 0.0007, 0.5499], ["Ga", 0.667, 0.1655, 0.5493], ["Ga", 0.8344, 0.4998, 0.5487], ["Ga", 0.0022, 0.8354, 0.5487], ["Ga", 0.0005, 0.3341, 0.55], ["N", 0.0, 0.5, 0.5358], ["N", 0.1667, 0.8333, 0.5358], ["N", 0.0, 0.0, 0.5358], ["N", 0.1667, 0.3333, 0.5358], ["N", 0.3333, 0.6667, 0.5358], ["N", 0.3333, 0.1667, 0.5358], ["N", 0.5, 0.5, 0.5358], ["N", 0.6667, 0.8333, 0.5358], ["N", 0.5, 0.0, 0.5358], ["N", 0.6667, 0.3333, 0.5358], ["N", 0.8333, 0.6667, 0.5358], ["N", 0.8333, 0.1667, 0.5358], ["Ga", 0.0, 0.5, 0.4936], ["Ga", 0.1667, 0.8333, 0.4936], ["Ga", 0.0, 0.0, 0.4936], ["Ga", 0.1667, 0.3333, 0.4936], ["Ga", 0.3333, 0.6667, 0.4936], ["Ga", 0.3333, 0.1667, 0.4936], ["Ga", 0.5, 0.5, 0.4936], ["Ga", 0.6667, 0.8333, 0.4936], ["Ga", 0.5, 0.0, 0.4936], ["Ga", 0.6667, 0.3333, 0.4936], ["Ga", 0.8333, 0.6667, 0.4936], ["Ga", 0.8333, 0.1667, 0.4936], ["N", 0.1667, 0.6667, 0.4797], ["N", 0.3333, 1.0, 0.4797], ["N", 0.1667, 0.1667, 0.4797], ["N", 0.3333, 0.5, 0.4797], ["N", 0.5, 0.8333, 0.4797], ["N", 0.5, 0.3333, 0.4797], ["N", 0.6667, 0.6667, 0.4797], ["N", 0.8333, 1.0, 0.4797], ["N", 0.6667, 0.1667, 0.4797], ["N", 0.8333, 0.5, 0.4797], ["N", 0.0, 0.8333, 0.4797], ["N", 1.0, 0.3333, 0.4797], ["Ga", 0.1667, 0.6667, 0.4375], ["Ga", 0.3333, 1.0, 0.4375], ["Ga", 0.1667, 0.1667, 0.4375], ["Ga", 0.3333, 0.5, 0.4375], ["Ga", 0.5, 0.8333, 0.4375], ["Ga", 0.5, 0.3333, 0.4375], ["Ga", 0.6667, 0.6667, 0.4375], ["Ga", 0.8333, 1.0, 0.4375], ["Ga", 0.6667, 0.1667, 0.4375], ["Ga", 0.8333, 0.5, 0.4375], ["Ga", 0.0, 0.8333, 0.4375], ["Ga", 1.0, 0.3333, 0.4375], ["N", 0.0, 0.5, 0.4237], ["N", 0.1667, 0.8333, 0.4237], ["N", 0.0, 0.0, 0.4237], ["N", 0.1667, 0.3333, 0.4237], ["N", 0.3333, 0.6667, 0.4237], ["N", 0.3333, 0.1667, 0.4237], ["N", 0.5, 0.5, 0.4237], ["N", 0.6667, 0.8333, 0.4237], ["N", 0.5, 0.0, 0.4237], ["N", 0.6667, 0.3333, 0.4237], ["N", 0.8333, 0.6667, 0.4237], ["N", 0.8333, 0.1667, 0.4237], ["Ga", 0.0, 0.5, 0.3814], ["Ga", 0.1667, 0.8333, 0.3814], ["Ga", 0.0, 0.0, 0.3814], ["Ga", 0.1667, 0.3333, 0.3814], ["Ga", 0.3333, 0.6667, 0.3814], ["Ga", 0.3333, 0.1667, 0.3814], ["Ga", 0.5, 0.5, 0.3814], ["Ga", 0.6667, 0.8333, 0.3814], ["Ga", 0.5, 0.0, 0.3814], ["Ga", 0.6667, 0.3333, 0.3814], ["Ga", 0.8333, 0.6667, 0.3814], ["Ga", 0.8333, 0.1667, 0.3814], ["N", 0.1667, 0.6667, 0.3676], ["N", 0.3333, 1.0, 0.3676], ["N", 0.1667, 0.1667, 0.3676], ["N", 0.3333, 0.5, 0.3676], ["N", 0.5, 0.8333, 0.3676], ["N", 0.5, 0.3333, 0.3676], ["N", 0.6667, 0.6667, 0.3676], ["N", 0.8333, 1.0, 0.3676], ["N", 0.6667, 0.1667, 0.3676], ["N", 0.8333, 0.5, 0.3676], ["N", 0.0, 0.8333, 0.3676], ["N", 1.0, 0.3333, 0.3676], ["H", 0.3333, 1.0, 0.3456], ["H", 0.1667, 0.1667, 0.3456], ["H", 0.3333, 0.5, 0.3456], ["H", 0.5, 0.8333, 0.3456], ["H", 0.6667, 0.6667, 0.3456], ["H", 0.6667, 0.1667, 0.3456], ["H", 0.8333, 0.5, 0.3456], ["H", 0.0, 0.8333, 0.3456], ["H", 1.0, 0.3333, 0.3456], ["Ga", 0.0009, 0.5, 0.9988], ["Ga", 0.1664, 0.8333, 0.0031], ["Ga", 0.9984, 0.0002, 0.0017], ["Ga", 0.1613, 0.332, 0.9983], ["Ga", 0.3319, 0.6649, 0.998], ["Ga", 0.3292, 0.1607, 0.0001], ["Ga", 0.4963, 0.4895, 0.9988], ["Ga", 0.6621, 0.8256, 0.0003], ["Ga", 0.4919, 0.9935, 0.0008], ["Ga", 0.6616, 0.3256, 0.9995], ["Ga", 0.8313, 0.6621, 0.9987], ["Ga", 0.8298, 0.1678, 0.0048], ["N", 0.1666, 0.6635, 0.0142], ["N", 0.3319, 0.9986, 0.0154], ["N", 0.1645, 0.1679, 0.0131], ["N", 0.3319, 0.4965, 0.0118], ["N", 0.4969, 0.8284, 0.0131], ["N", 0.4975, 0.3275, 0.014], ["N", 0.6624, 0.6583, 0.0134], ["N", 0.8279, 0.9962, 0.0144], ["N", 0.6578, 0.1605, 0.0151], ["N", 0.8307, 0.4938, 0.0121], ["N", 0.9961, 0.832, 0.0147], ["N", 0.0004, 0.3358, 0.0147], ["Ga", 0.1671, 0.6656, 0.0561], ["Ga", 0.3337, 0.0004, 0.0569], ["Ga", 0.1668, 0.1675, 0.0559], ["Ga", 0.3336, 0.4996, 0.055], ["Ga", 0.4992, 0.8322, 0.0558], ["Ga", 0.5001, 0.3328, 0.0559], ["Ga", 0.6663, 0.665, 0.0556], ["Ga", 0.8324, 0.9987, 0.0566], ["Ga", 0.6646, 0.1661, 0.0568], ["Ga", 0.8333, 0.4991, 0.0553], ["Ga", 0.9991, 0.8328, 0.0565], ["Ga", 0.0017, 0.3352, 0.0565], ["N", 0.0, 0.5, 0.0699], ["N", 0.1667, 0.8333, 0.0699], ["N", 0.0, 0.0, 0.0699], ["N", 0.1667, 0.3333, 0.0699], ["N", 0.3333, 0.6667, 0.0699], ["N", 0.3333, 0.1667, 0.0699], ["N", 0.5, 0.5, 0.0699], ["N", 0.6667, 0.8333, 0.0699], ["N", 0.5, 0.0, 0.0699], ["N", 0.6667, 0.3333, 0.0699], ["N", 0.8333, 0.6667, 0.0699], ["N", 0.8333, 0.1667, 0.0699], ["Ga", 0.0, 0.5, 0.1121], ["Ga", 0.1667, 0.8333, 0.1121], ["Ga", 0.0, 0.0, 0.1121], ["Ga", 0.1667, 0.3333, 0.1121], ["Ga", 0.3333, 0.6667, 0.1121], ["Ga", 0.3333, 0.1667, 0.1121], ["Ga", 0.5, 0.5, 0.1121], ["Ga", 0.6667, 0.8333, 0.1121], ["Ga", 0.5, 0.0, 0.1121], ["Ga", 0.6667, 0.3333, 0.1121], ["Ga", 0.8333, 0.6667, 0.1121], ["Ga", 0.8333, 0.1667, 0.1121], ["N", 0.1667, 0.6667, 0.126], ["N", 0.3333, 1.0, 0.126], ["N", 0.1667, 0.1667, 0.126], ["N", 0.3333, 0.5, 0.126], ["N", 0.5, 0.8333, 0.126], ["N", 0.5, 0.3333, 0.126], ["N", 0.6667, 0.6667, 0.126], ["N", 0.8333, 1.0, 0.126], ["N", 0.6667, 0.1667, 0.126], ["N", 0.8333, 0.5, 0.126], ["N", 0.0, 0.8333, 0.126], ["N", 1.0, 0.3333, 0.126], ["Ga", 0.1667, 0.6667, 0.1682], ["Ga", 0.3333, 1.0, 0.1682], ["Ga", 0.1667, 0.1667, 0.1682], ["Ga", 0.3333, 0.5, 0.1682], ["Ga", 0.5, 0.8333, 0.1682], ["Ga", 0.5, 0.3333, 0.1682], ["Ga", 0.6667, 0.6667, 0.1682], ["Ga", 0.8333, 1.0, 0.1682], ["Ga", 0.6667, 0.1667, 0.1682], ["Ga", 0.8333, 0.5, 0.1682], ["Ga", 0.0, 0.8333, 0.1682], ["Ga", 1.0, 0.3333, 0.1682], ["N", 0.0, 0.5, 0.182], ["N", 0.1667, 0.8333, 0.182], ["N", 0.0, 0.0, 0.182], ["N", 0.1667, 0.3333, 0.182], ["N", 0.3333, 0.6667, 0.182], ["N", 0.3333, 0.1667, 0.182], ["N", 0.5, 0.5, 0.182], ["N", 0.6667, 0.8333, 0.182], ["N", 0.5, 0.0, 0.182], ["N", 0.6667, 0.3333, 0.182], ["N", 0.8333, 0.6667, 0.182], ["N", 0.8333, 0.1667, 0.182], ["Ga", 0.0, 0.5, 0.2243], ["Ga", 0.1667, 0.8333, 0.2243], ["Ga", 0.0, 0.0, 0.2243], ["Ga", 0.1667, 0.3333, 0.2243], ["Ga", 0.3333, 0.6667, 0.2243], ["Ga", 0.3333, 0.1667, 0.2243], ["Ga", 0.5, 0.5, 0.2243], ["Ga", 0.6667, 0.8333, 0.2243], ["Ga", 0.5, 0.0, 0.2243], ["Ga", 0.6667, 0.3333, 0.2243], ["Ga", 0.8333, 0.6667, 0.2243], ["Ga", 0.8333, 0.1667, 0.2243], ["N", 0.1667, 0.6667, 0.2381], ["N", 0.3333, 1.0, 0.2381], ["N", 0.1667, 0.1667, 0.2381], ["N", 0.3333, 0.5, 0.2381], ["N", 0.5, 0.8333, 0.2381], ["N", 0.5, 0.3333, 0.2381], ["N", 0.6667, 0.6667, 0.2381], ["N", 0.8333, 1.0, 0.2381], ["N", 0.6667, 0.1667, 0.2381], ["N", 0.8333, 0.5, 0.2381], ["N", 0.0, 0.8333, 0.2381], ["N", 1.0, 0.3333, 0.2381], ["H", 0.3333, 1.0, 0.2601], ["H", 0.1667, 0.1667, 0.2601], ["H", 0.3333, 0.5, 0.2601], ["H", 0.5, 0.8333, 0.2601], ["H", 0.6667, 0.6667, 0.2601], ["H", 0.6667, 0.1667, 0.2601], ["H", 0.8333, 0.5, 0.2601], ["H", 0.0, 0.8333, 0.2601], ["H", 1.0, 0.3333, 0.2601], ["N", 0.3781, 0.382, 0.7059], ["Tm", 0.3529, 0.0144, 0.7227], ["O", 0.4275, 0.1872, 0.9109], ["O", 0.3463, 0.3947, 0.868], ["O", 0.7816, 0.0213, 0.8154], ["O", 0.5302, 0.6835, 0.6934], ["O", 0.8898, 0.5351, 0.8075], ["O", 0.1731, 0.5513, 0.6909], ["N", 0.6992, 0.537, 0.7424], ["O", 0.5358, 0.2008, 0.704], ["O", 0.8388, 0.3355, 0.7045], ["O", 0.1826, 0.4857, 0.9054], ["O", 0.3072, 0.5451, 0.7414], ["Al", 0.024, 0.6976, 0.9469], ["Tm", 0.4666, 0.2928, 0.8722], ["Tm", 0.9125, 0.115, 0.8505], ["O", 0.4444, 0.1588, 0.8345], ["O", 0.523, 0.0155, 0.6468], ["Tm", 0.6263, 0.6125, 0.9289], ["O", 0.0322, 0.0067, 0.6456], ["O", 0.4999, 0.4503, 0.9588], ["Tm", 0.2841, 0.9747, 0.9271], ["O", 0.9139, 0.4415, 0.8945], ["O", 0.6308, 0.2831, 0.9585], ["Tm", 0.716, 0.6065, 0.785], ["Tm", 0.9846, 0.42, 0.7837], ["Tm", 0.8802, 0.024, 0.6735], ["Tm", 0.2178, 0.3944, 0.8285], ["Tm", 0.5118, 0.8547, 0.6748], ["O", 0.335, 0.1526, 0.961], ["O", 0.9383, 0.9326, 0.8508], ["Al", 0.6595, 0.142, 0.9485], ["Al", 0.1141, 0.0198, 0.8407], ["O", 0.119, 0.0795, 0.7532], ["Al", 0.0207, 0.3723, 0.8851], ["O", 0.383, 0.8516, 0.7093], ["O", 0.8314, 0.6656, 0.6393], ["Tm", 0.8719, 0.5377, 0.7173], ["O", 0.0022, 0.1988, 0.7045], ["Al", 0.1795, 1.0, 0.6595], ["N", 0.2146, 0.5666, 0.7973], ["Tm", 0.5206, 0.5731, 0.731], ["O", 0.9739, 0.0083, 0.9611], ["Al", 0.3516, 0.5443, 0.7782], ["O", 0.6266, 0.445, 0.9074], ["O", 0.6917, 0.8548, 0.647], ["Tm", 0.825, 0.1615, 0.7337], ["Tm", 0.1903, 0.2901, 0.7374], ["O", 0.0381, 0.5446, 0.9576], ["Tm", 0.608, 0.3098, 0.7478], ["O", 0.5775, 0.3746, 0.7933], ["Tm", 0.6072, 0.8803, 0.7906], ["Tm", 0.0103, 0.3588, 0.6728], ["O", 0.753, 0.2682, 0.7708], ["Tm", 0.9481, 0.0385, 0.7827], ["O", 0.7242, 0.5077, 0.6834], ["O", 0.86, 0.85, 0.6984], ["O", 0.1878, 0.849, 0.7504], ["O", 0.0844, 0.7843, 0.9139], ["Al", 0.8474, 0.8427, 0.9497], ["Tm", 0.332, 0.184, 0.7929], ["O", 0.3167, 0.6059, 0.8529], ["O", 0.6746, 0.3406, 0.6422], ["Tm", 0.7074, 0.6922, 0.6706], ["Al", 0.4841, 0.2907, 0.943], ["N", 0.0068, 0.3595, 0.8445], ["Al", 0.8171, 0.51, 0.6516], ["O", 0.1805, 0.9726, 0.8114], ["O", 0.6721, 0.8063, 0.9601], ["O", 0.5046, 0.5045, 0.6466], ["O", 0.1703, 0.3568, 0.6468], ["O", 0.0004, 0.2506, 0.7645], ["Tm", 0.9583, 0.8229, 0.8857], ["O", 0.7648, 0.9776, 0.7581], ["O", 0.3224, 0.6921, 0.6482], ["Tm", 0.4853, 0.326, 0.6739], ["O", 0.172, 0.8382, 0.9641], ["Tm", 0.9335, 0.1517, 0.9374], ["O", 0.4846, 0.6543, 0.9063], ["O", 0.811, 0.8267, 0.913], ["O", 0.331, 0.6572, 0.9574], ["O", 0.1737, 0.8417, 0.6468], ["Tm", 0.5113, 0.8487, 0.926], ["Al", 0.3447, 0.5403, 0.8845], ["Tm", 0.0807, 0.7709, 0.7893], ["O", 0.1251, 0.3427, 0.9586], ["O", 0.1682, 0.7428, 0.8368], ["Al", 0.1754, 0.5119, 0.9438], ["O", 0.106, 0.1653, 0.8273], ["Al", 0.2981, 0.6982, 0.8245], ["O", 0.3303, 0.1554, 0.6464], ["Tm", 0.3387, 0.5104, 0.6726], ["O", 0.8498, 0.1835, 0.647], ["O", 0.8589, 0.624, 0.8698], ["Tm", 0.2117, 0.6726, 0.73], ["Tm", 0.0271, 0.888, 0.7271], ["O", 0.0588, 0.7052, 0.699], ["O", 0.498, 0.9924, 0.96], ["O", 0.9182, 0.8093, 0.7769], ["Tm", 0.9836, 0.5536, 0.8474], ["O", 0.1914, 0.0109, 0.6972], ["N", 0.547, 0.6644, 0.78], ["Tm", 0.3425, 0.9459, 0.8534], ["O", 0.4295, 0.129, 0.7617], ["O", 0.4414, 0.869, 0.82], ["Al", 0.7693, 0.4615, 0.8876], ["O", 0.1935, 0.001, 0.8722], ["Tm", 0.6748, 0.183, 0.672], ["Al", 0.1403, 0.6761, 0.6658], ["O", 0.6817, 0.3522, 0.8583], ["O", 0.0124, 0.5663, 0.753], ["O", 0.8209, 0.2029, 0.9663], ["N", 0.9877, 0.5227, 0.6475], ["N", 0.2989, 0.3592, 0.7852], ["O", 0.9763, 0.2013, 0.8942], ["N", 0.8547, 0.6846, 0.9582], ["Tm", 0.6596, 0.2781, 0.8158], ["O", 0.7001, 0.0305, 0.696], ["O", 0.7015, 0.0549, 0.9219], ["O", 0.3924, 0.9055, 0.8978]]}, "structure_after_r2scan": {"lattice_angstrom": [[9.567, 5.524, 0.0], [-9.567, 5.524, 0.0], [0.0, 0.0, 46.323]], "sites_fractional": [["Ga", 0.0019, 0.5041, 0.6069], ["Ga", 0.1697, 0.8337, 0.6061], ["Ga", 0.0074, 0.0038, 0.6058], ["Ga", 0.1697, 0.3383, 0.607], ["Ga", 0.3358, 0.6728, 0.6075], ["Ga", 0.3353, 0.168, 0.6062], ["Ga", 0.5036, 0.5036, 0.6062], ["Ga", 0.6728, 0.8395, 0.6068], ["Ga", 0.5034, 0.0025, 0.6072], ["Ga", 0.6665, 0.3315, 0.6019], ["Ga", 0.837, 0.6725, 0.6005], ["Ga", 0.8388, 0.1718, 0.6065], ["N", 0.1693, 0.669, 0.5922], ["N", 0.3366, 0.0015, 0.5925], ["N", 0.1714, 0.1727, 0.5923], ["N", 0.3369, 0.5058, 0.593], ["N", 0.5043, 0.8366, 0.5929], ["N", 0.4995, 0.3349, 0.5918], ["N", 0.6663, 0.6713, 0.5912], ["N", 0.8401, 0.005, 0.5928], ["N", 0.6701, 0.1655, 0.5915], ["N", 0.8348, 0.5007, 0.5902], ["N", 0.0078, 0.8394, 0.5908], ["N", 0.0033, 0.338, 0.5923], ["Ga", 0.1671, 0.6668, 0.5501], ["Ga", 0.3341, 0.0002, 0.5502], ["Ga", 0.1674, 0.1681, 0.5501], ["Ga", 0.3335, 0.5011, 0.5505], ["Ga", 0.5003, 0.8335, 0.5505], ["Ga", 0.499, 0.3336, 0.5495], ["Ga", 0.6652, 0.6673, 0.5494], ["Ga", 0.8342, 0.0007, 0.5502], ["Ga", 0.6671, 0.1653, 0.5496], ["Ga", 0.8344, 0.4997, 0.5488], ["Ga", 0.0024, 0.8354, 0.5491], ["Ga", 0.0005, 0.3341, 0.5502], ["N", 0.0, 0.5, 0.5358], ["N", 0.1667, 0.8333, 0.5358], ["N", 0.0, 0.0, 0.5358], ["N", 0.1667, 0.3333, 0.5358], ["N", 0.3333, 0.6667, 0.5358], ["N", 0.3333, 0.1667, 0.5358], ["N", 0.5, 0.5, 0.5358], ["N", 0.6667, 0.8333, 0.5358], ["N", 0.5, 0.0, 0.5358], ["N", 0.6667, 0.3333, 0.5358], ["N", 0.8333, 0.6667, 0.5358], ["N", 0.8333, 0.1667, 0.5358], ["Ga", 0.0, 0.5, 0.4936], ["Ga", 0.1667, 0.8333, 0.4936], ["Ga", 0.0, 0.0, 0.4936], ["Ga", 0.1667, 0.3333, 0.4936], ["Ga", 0.3333, 0.6667, 0.4936], ["Ga", 0.3333, 0.1667, 0.4936], ["Ga", 0.5, 0.5, 0.4936], ["Ga", 0.6667, 0.8333, 0.4936], ["Ga", 0.5, 0.0, 0.4936], ["Ga", 0.6667, 0.3333, 0.4936], ["Ga", 0.8333, 0.6667, 0.4936], ["Ga", 0.8333, 0.1667, 0.4936], ["N", 0.1667, 0.6667, 0.4797], ["N", 0.3333, 1.0, 0.4797], ["N", 0.1667, 0.1667, 0.4797], ["N", 0.3333, 0.5, 0.4797], ["N", 0.5, 0.8333, 0.4797], ["N", 0.5, 0.3333, 0.4797], ["N", 0.6667, 0.6667, 0.4797], ["N", 0.8333, 1.0, 0.4797], ["N", 0.6667, 0.1667, 0.4797], ["N", 0.8333, 0.5, 0.4797], ["N", 0.0, 0.8333, 0.4797], ["N", 1.0, 0.3333, 0.4797], ["Ga", 0.1667, 0.6667, 0.4375], ["Ga", 0.3333, 1.0, 0.4375], ["Ga", 0.1667, 0.1667, 0.4375], ["Ga", 0.3333, 0.5, 0.4375], ["Ga", 0.5, 0.8333, 0.4375], ["Ga", 0.5, 0.3333, 0.4375], ["Ga", 0.6667, 0.6667, 0.4375], ["Ga", 0.8333, 1.0, 0.4375], ["Ga", 0.6667, 0.1667, 0.4375], ["Ga", 0.8333, 0.5, 0.4375], ["Ga", 0.0, 0.8333, 0.4375], ["Ga", 1.0, 0.3333, 0.4375], ["N", 0.0, 0.5, 0.4237], ["N", 0.1667, 0.8333, 0.4237], ["N", 0.0, 0.0, 0.4237], ["N", 0.1667, 0.3333, 0.4237], ["N", 0.3333, 0.6667, 0.4237], ["N", 0.3333, 0.1667, 0.4237], ["N", 0.5, 0.5, 0.4237], ["N", 0.6667, 0.8333, 0.4237], ["N", 0.5, 0.0, 0.4237], ["N", 0.6667, 0.3333, 0.4237], ["N", 0.8333, 0.6667, 0.4237], ["N", 0.8333, 0.1667, 0.4237], ["Ga", 0.0, 0.5, 0.3814], ["Ga", 0.1667, 0.8333, 0.3814], ["Ga", 0.0, 0.0, 0.3814], ["Ga", 0.1667, 0.3333, 0.3814], ["Ga", 0.3333, 0.6667, 0.3814], ["Ga", 0.3333, 0.1667, 0.3814], ["Ga", 0.5, 0.5, 0.3814], ["Ga", 0.6667, 0.8333, 0.3814], ["Ga", 0.5, 0.0, 0.3814], ["Ga", 0.6667, 0.3333, 0.3814], ["Ga", 0.8333, 0.6667, 0.3814], ["Ga", 0.8333, 0.1667, 0.3814], ["N", 0.1667, 0.6667, 0.3676], ["N", 0.3333, 1.0, 0.3676], ["N", 0.1667, 0.1667, 0.3676], ["N", 0.3333, 0.5, 0.3676], ["N", 0.5, 0.8333, 0.3676], ["N", 0.5, 0.3333, 0.3676], ["N", 0.6667, 0.6667, 0.3676], ["N", 0.8333, 1.0, 0.3676], ["N", 0.6667, 0.1667, 0.3676], ["N", 0.8333, 0.5, 0.3676], ["N", 0.0, 0.8333, 0.3676], ["N", 1.0, 0.3333, 0.3676], ["H", 0.3333, 1.0, 0.3456], ["H", 0.1667, 0.1667, 0.3456], ["H", 0.3333, 0.5, 0.3456], ["H", 0.5, 0.8333, 0.3456], ["H", 0.6667, 0.6667, 0.3456], ["H", 0.6667, 0.1667, 0.3456], ["H", 0.8333, 0.5, 0.3456], ["H", 0.0, 0.8333, 0.3456], ["H", 1.0, 0.3333, 0.3456], ["Ga", 0.0009, 0.4992, 0.9987], ["Ga", 0.1661, 0.8328, 0.0032], ["Ga", 0.9993, 0.9999, 0.0019], ["Ga", 0.1614, 0.3317, 0.998], ["Ga", 0.3316, 0.6641, 0.9977], ["Ga", 0.3305, 0.1614, 0.9993], ["Ga", 0.4967, 0.4888, 0.9983], ["Ga", 0.6621, 0.8252, 0.0005], ["Ga", 0.4924, 0.9932, 0.0006], ["Ga", 0.6618, 0.3247, 0.9992], ["Ga", 0.8312, 0.6612, 0.9985], ["Ga", 0.8301, 0.1674, 0.0046], ["N", 0.1667, 0.663, 0.0142], ["N", 0.3324, 0.9989, 0.0151], ["N", 0.1658, 0.1682, 0.013], ["N", 0.3322, 0.4961, 0.0117], ["N", 0.4967, 0.8279, 0.0131], ["N", 0.4984, 0.3273, 0.0139], ["N", 0.6624, 0.6578, 0.0133], ["N", 0.8285, 0.9961, 0.0144], ["N", 0.6582, 0.1602, 0.0151], ["N", 0.831, 0.4932, 0.0121], ["N", 0.9959, 0.8314, 0.0148], ["N", 0.0007, 0.3355, 0.0146], ["Ga", 0.167, 0.6656, 0.056], ["Ga", 0.3338, 0.0007, 0.0566], ["Ga", 0.1672, 0.1678, 0.0556], ["Ga", 0.3335, 0.4996, 0.0548], ["Ga", 0.4991, 0.8323, 0.0557], ["Ga", 0.5, 0.3328, 0.0557], ["Ga", 0.6661, 0.6647, 0.0555], ["Ga", 0.8324, 0.9988, 0.0565], ["Ga", 0.6645, 0.1662, 0.0567], ["Ga", 0.8332, 0.4991, 0.0552], ["Ga", 0.9989, 0.8328, 0.0564], ["Ga", 0.0016, 0.3352, 0.0563], ["N", 0.0, 0.5, 0.0699], ["N", 0.1667, 0.8333, 0.0699], ["N", 0.0, 0.0, 0.0699], ["N", 0.1667, 0.3333, 0.0699], ["N", 0.3333, 0.6667, 0.0699], ["N", 0.3333, 0.1667, 0.0699], ["N", 0.5, 0.5, 0.0699], ["N", 0.6667, 0.8333, 0.0699], ["N", 0.5, 0.0, 0.0699], ["N", 0.6667, 0.3333, 0.0699], ["N", 0.8333, 0.6667, 0.0699], ["N", 0.8333, 0.1667, 0.0699], ["Ga", 0.0, 0.5, 0.1121], ["Ga", 0.1667, 0.8333, 0.1121], ["Ga", 0.0, 0.0, 0.1121], ["Ga", 0.1667, 0.3333, 0.1121], ["Ga", 0.3333, 0.6667, 0.1121], ["Ga", 0.3333, 0.1667, 0.1121], ["Ga", 0.5, 0.5, 0.1121], ["Ga", 0.6667, 0.8333, 0.1121], ["Ga", 0.5, 0.0, 0.1121], ["Ga", 0.6667, 0.3333, 0.1121], ["Ga", 0.8333, 0.6667, 0.1121], ["Ga", 0.8333, 0.1667, 0.1121], ["N", 0.1667, 0.6667, 0.126], ["N", 0.3333, 1.0, 0.126], ["N", 0.1667, 0.1667, 0.126], ["N", 0.3333, 0.5, 0.126], ["N", 0.5, 0.8333, 0.126], ["N", 0.5, 0.3333, 0.126], ["N", 0.6667, 0.6667, 0.126], ["N", 0.8333, 1.0, 0.126], ["N", 0.6667, 0.1667, 0.126], ["N", 0.8333, 0.5, 0.126], ["N", 0.0, 0.8333, 0.126], ["N", 1.0, 0.3333, 0.126], ["Ga", 0.1667, 0.6667, 0.1682], ["Ga", 0.3333, 1.0, 0.1682], ["Ga", 0.1667, 0.1667, 0.1682], ["Ga", 0.3333, 0.5, 0.1682], ["Ga", 0.5, 0.8333, 0.1682], ["Ga", 0.5, 0.3333, 0.1682], ["Ga", 0.6667, 0.6667, 0.1682], ["Ga", 0.8333, 1.0, 0.1682], ["Ga", 0.6667, 0.1667, 0.1682], ["Ga", 0.8333, 0.5, 0.1682], ["Ga", 0.0, 0.8333, 0.1682], ["Ga", 1.0, 0.3333, 0.1682], ["N", 0.0, 0.5, 0.182], ["N", 0.1667, 0.8333, 0.182], ["N", 0.0, 0.0, 0.182], ["N", 0.1667, 0.3333, 0.182], ["N", 0.3333, 0.6667, 0.182], ["N", 0.3333, 0.1667, 0.182], ["N", 0.5, 0.5, 0.182], ["N", 0.6667, 0.8333, 0.182], ["N", 0.5, 0.0, 0.182], ["N", 0.6667, 0.3333, 0.182], ["N", 0.8333, 0.6667, 0.182], ["N", 0.8333, 0.1667, 0.182], ["Ga", 0.0, 0.5, 0.2243], ["Ga", 0.1667, 0.8333, 0.2243], ["Ga", 0.0, 0.0, 0.2243], ["Ga", 0.1667, 0.3333, 0.2243], ["Ga", 0.3333, 0.6667, 0.2243], ["Ga", 0.3333, 0.1667, 0.2243], ["Ga", 0.5, 0.5, 0.2243], ["Ga", 0.6667, 0.8333, 0.2243], ["Ga", 0.5, 0.0, 0.2243], ["Ga", 0.6667, 0.3333, 0.2243], ["Ga", 0.8333, 0.6667, 0.2243], ["Ga", 0.8333, 0.1667, 0.2243], ["N", 0.1667, 0.6667, 0.2381], ["N", 0.3333, 1.0, 0.2381], ["N", 0.1667, 0.1667, 0.2381], ["N", 0.3333, 0.5, 0.2381], ["N", 0.5, 0.8333, 0.2381], ["N", 0.5, 0.3333, 0.2381], ["N", 0.6667, 0.6667, 0.2381], ["N", 0.8333, 1.0, 0.2381], ["N", 0.6667, 0.1667, 0.2381], ["N", 0.8333, 0.5, 0.2381], ["N", 0.0, 0.8333, 0.2381], ["N", 1.0, 0.3333, 0.2381], ["H", 0.3333, 1.0, 0.2601], ["H", 0.1667, 0.1667, 0.2601], ["H", 0.3333, 0.5, 0.2601], ["H", 0.5, 0.8333, 0.2601], ["H", 0.6667, 0.6667, 0.2601], ["H", 0.6667, 0.1667, 0.2601], ["H", 0.8333, 0.5, 0.2601], ["H", 0.0, 0.8333, 0.2601], ["H", 1.0, 0.3333, 0.2601], ["N", 0.3785, 0.3806, 0.706], ["Tm", 0.3506, 0.0104, 0.7241], ["O", 0.4306, 0.1768, 0.9108], ["O", 0.3426, 0.3887, 0.8695], ["O", 0.7807, 0.0146, 0.8155], ["O", 0.5308, 0.681, 0.6936], ["O", 0.9007, 0.5483, 0.8076], ["O", 0.1739, 0.5538, 0.6906], ["N", 0.7015, 0.5342, 0.7434], ["O", 0.5336, 0.1958, 0.7048], ["O", 0.8373, 0.3291, 0.7045], ["O", 0.1813, 0.4851, 0.9052], ["O", 0.3085, 0.5388, 0.7418], ["Al", 0.023, 0.6947, 0.9469], ["Tm", 0.4579, 0.2815, 0.8723], ["Tm", 0.9112, 0.1108, 0.8506], ["O", 0.4338, 0.1479, 0.8349], ["O", 0.5251, 0.0128, 0.6466], ["Tm", 0.6304, 0.6099, 0.9285], ["O", 0.0319, 0.0036, 0.6456], ["O", 0.5031, 0.4509, 0.9587], ["Tm", 0.2864, 0.9707, 0.9278], ["O", 0.9057, 0.4261, 0.8953], ["O", 0.6333, 0.2815, 0.9585], ["Tm", 0.7179, 0.6017, 0.7865], ["Tm", 0.9844, 0.4123, 0.7858], ["Tm", 0.8813, 0.0214, 0.6744], ["Tm", 0.2225, 0.3905, 0.8287], ["Tm", 0.5118, 0.852, 0.6756], ["O", 0.3394, 0.1555, 0.9603], ["O", 0.9366, 0.9261, 0.8507], ["Al", 0.6595, 0.1397, 0.9481], ["Al", 0.113, 0.0149, 0.8417], ["O", 0.133, 0.0802, 0.7556], ["Al", 0.0205, 0.3682, 0.8849], ["O", 0.382, 0.8486, 0.71], ["O", 0.8287, 0.6604, 0.6392], ["Tm", 0.8717, 0.5315, 0.718], ["O", 0.0034, 0.1967, 0.705], ["Al", 0.1781, 0.997, 0.6603], ["N", 0.218, 0.5683, 0.7969], ["Tm", 0.523, 0.5713, 0.7318], ["O", 0.9757, 0.0058, 0.9615], ["Al", 0.3544, 0.5427, 0.7789], ["O", 0.6179, 0.429, 0.9094], ["O", 0.6934, 0.8521, 0.647], ["Tm", 0.8266, 0.1594, 0.7347], ["Tm", 0.193, 0.2893, 0.7387], ["O", 0.037, 0.5424, 0.9577], ["Tm", 0.609, 0.3056, 0.7494], ["O", 0.5837, 0.3707, 0.7941], ["Tm", 0.6045, 0.8784, 0.7903], ["Tm", 0.0116, 0.3565, 0.6736], ["O", 0.7524, 0.2592, 0.7721], ["Tm", 0.9474, 0.0296, 0.7835], ["O", 0.722, 0.5019, 0.6836], ["O", 0.8624, 0.8473, 0.6983], ["O", 0.1858, 0.8403, 0.7509], ["O", 0.0855, 0.7783, 0.9138], ["Al", 0.8468, 0.8416, 0.9503], ["Tm", 0.3162, 0.1687, 0.7921], ["O", 0.324, 0.603, 0.8529], ["O", 0.6746, 0.3371, 0.642], ["Tm", 0.707, 0.6879, 0.6711], ["Al", 0.4911, 0.2928, 0.9416], ["N", 0.0051, 0.3571, 0.844], ["Al", 0.8153, 0.5059, 0.652], ["O", 0.1738, 0.9606, 0.8129], ["O", 0.6717, 0.8054, 0.9603], ["O", 0.5042, 0.5013, 0.6466], ["O", 0.1709, 0.3572, 0.6465], ["O", 0.0005, 0.2434, 0.7654], ["Tm", 0.9576, 0.8193, 0.8866], ["O", 0.7669, 0.9727, 0.7582], ["O", 0.3297, 0.6912, 0.6477], ["Tm", 0.4833, 0.3206, 0.6749], ["O", 0.1684, 0.8361, 0.9644], ["Tm", 0.933, 0.1471, 0.9369], ["O", 0.4862, 0.6504, 0.9064], ["O", 0.8133, 0.8325, 0.9136], ["O", 0.3299, 0.6558, 0.9572], ["O", 0.1729, 0.8388, 0.6472], ["Tm", 0.5139, 0.8448, 0.9264], ["Al", 0.3443, 0.5373, 0.8851], ["Tm", 0.0795, 0.7612, 0.7905], ["O", 0.1245, 0.3415, 0.9583], ["O", 0.1669, 0.7346, 0.8386], ["Al", 0.174, 0.5103, 0.9436], ["O", 0.1063, 0.1595, 0.8272], ["Al", 0.298, 0.6935, 0.8254], ["O", 0.3287, 0.1507, 0.6464], ["Tm", 0.3399, 0.5096, 0.673], ["O", 0.8519, 0.1825, 0.6471], ["O", 0.8477, 0.6134, 0.8732], ["Tm", 0.2119, 0.6657, 0.7313], ["Tm", 0.0243, 0.8802, 0.7283], ["O", 0.0554, 0.7038, 0.6998], ["O", 0.4981, 0.99, 0.9597], ["O", 0.9225, 0.8078, 0.7757], ["Tm", 0.9762, 0.5493, 0.8488], ["O", 0.1892, 0.0075, 0.6979], ["N", 0.5491, 0.6641, 0.7803], ["Tm", 0.3376, 0.9361, 0.8548], ["O", 0.4331, 0.1208, 0.7637], ["O", 0.4384, 0.8668, 0.8208], ["Al", 0.7608, 0.4459, 0.889], ["O", 0.1924, 0.9993, 0.8735], ["Tm", 0.6742, 0.1802, 0.6727], ["Al", 0.135, 0.6745, 0.6669], ["O", 0.6756, 0.344, 0.8584], ["O", 0.0108, 0.5508, 0.7528], ["O", 0.8198, 0.1972, 0.9661], ["N", 0.9867, 0.5208, 0.6477], ["N", 0.3027, 0.3579, 0.7856], ["O", 0.9822, 0.1993, 0.8939], ["N", 0.8528, 0.6819, 0.9577], ["Tm", 0.6444, 0.2556, 0.8164], ["O", 0.7018, 0.0276, 0.696], ["O", 0.7015, 0.0542, 0.9213], ["O", 0.3913, 0.8969, 0.8987]]}, "definitions": "The barrier for holes is the channel's valence edge less the insulator's, and that for electrons is the insulator's conduction edge less the channel's. By our own rule, the glass's valence edge passes over one filled level for every 20 anions, which in oxides usually puts it 0.2 to 0.7 eV under the highest, and with nitrogen can put it further. Its conduction edge passes over up to as many empty levels that are spread over fewer than ten atoms.", "run_times": ["r²SCAN and HSE06 on the channel's crystal in our DFT code (4 atoms): 11 s on 16 vCPUs (Intel Xeon).", "melt, quench and vibrations of the glass with PET-MAD, 6 runs (107 atoms): 1,697 to 2,006 s each on 4 vCPUs (AMD EPYC).", "r²SCAN relaxation of the glass in our DFT code, 6 runs (107 atoms): 151 to 962 s each on 16 vCPUs (AMD EPYC, Intel Xeon).", "levels of the glass in our DFT code, once with HSE06 and twice with dielectric-dependent PBE0, 6 runs (107 atoms): 214 to 385 s each on 16 vCPUs (AMD EPYC).", "melt and quench of the insulator on the channel with PET-MAD, 10 runs (288 atoms): 825 to 2,840 s each on 16 vCPUs (AMD EPYC, Intel Xeon).", "r²SCAN relaxation of the stack in our DFT code, 10 runs (378 atoms): 427 to 749 s each on 16 vCPUs (AMD EPYC, Intel Xeon)."]}